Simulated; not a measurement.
{"formula": "SiB6", "space_group": "R-3m", "property": "magnetic ground state among collinear orders", "method": {"name": "r²SCAN", "program": "dft", "known_error": "On metals with no moment on V to Ni or in an f shell in our tests, it told rightly whether a magnet has a net moment or is an antiferromagnet in 4 of 7, gave moments to 7 of 18 that have no magnetic order, and made weak magnets' moments several times too large. Its competing phases and elements may have used one too. Put on one zero, their energies agreed within 0.13 meV per atom in nine of ten, but about one magnetic run in fifty ended in another state."}, "notes": ["The moments are spins alone, and a site's is that within a sphere whose radius is about 0.4 of its atom's shortest bond.", "The polarisation is averaged over about 0.1 eV.", "r²SCAN can give a metal moments that are too large, or that the real one lacks, and can choose the wrong order."], "caution": "Some of these results are doubtful; see the notes after them.", "structure": {"cell": {"a": 6.123, "c": 11.973}, "sites": [["Si", "6c", 0, 0, 0.1048], ["B", "18h", 0.1048, 0.8952, 0.3818], ["B", "18h", 0.1506, 0.8494, 0.5279]], "relaxed_in": "r²SCAN", "starting_structure": "a calculated one from the Open Quantum Materials Database"}, "values": {"magnetic_order": "ferromagnetic", "kind_of_order_is_decided_in_this_method": false, "net_moment_μB_per_formula_unit": 0.55, "magnetisation_T": 0.099, "site_moments_μB": {"Si": 0.09}, "spin_polarisation_at_fermi_level_percent": 18, "list_of_orders": [{"order": "parallel spins", "energy_meV_per_magnetic_atom": 0}, {"order": "no moments", "energy_meV_per_magnetic_atom": 57}]}, "ground_state": {"method": "r²SCAN", "program": "dft", "energy_above_hull_meV_per_atom": 72}, "notes_on_the_results": {"notes": ["By their coarse meshes of k-points, the list's energies can be several meV off.", "The magnetic order is undecided, since no order with opposed spins was tried. The values are for parallel spins.", "This is the lowest state found from two collinear starts. The list's distances and energies, per Si, are from rougher runs with fewer k-points, on the structure relaxed from parallel spins. With the two compared states relaxed and with the full k-points, the best other state lies 29 meV per Si higher. Most of the moment lies outside the spheres of the atoms that count as magnetic, so these energies aren't couplings between those atoms' spins."]}}